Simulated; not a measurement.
{"formula": "RbNa2PuI6", "space_group": "R3", "property": "effective masses", "method": {"name": "r²SCAN+rVV10 without spin–orbit coupling or phonons, as the bare bands' conductivity masses, averaged over each edge's carriers at 300 K", "program": "The DFT code and BoltzTraP2 26.3.1"}, "notes": ["A carrier's mass is the harmonic mean over directions.", "The distance to the next band is the least at one k-point, among the states within 0.1 eV of the edge.", "The masses are averaged over magnetic domains.", "A density-of-states mass is that of one band with both spins which would hold as many carriers.", "The moments are held in their order, which a real crystal may have lost at 300 K. Another order, even of nearly the same energy, can halve or double a heavy mass.", "Values are capped at 50 mₑ. A heavier mass is only rough, and the interpolation's noise can make it far too light.", "In reality an actinide's 5f bands are much changed by spin–orbit coupling and by correlation, which are left out, so the figures for any edge that is made of them are only a rough guide.", "Coordinates of k are in the reciprocal axes of the conventional cell.", "The remaining notes are on the crystal's structure and ground state.", "A partly filled 5f shell has several states in r²SCAN, and a calculation can end in one that is up to 0.1 eV per atom above the lowest, with another gap and another ranking of the magnetic orders.", "r²SCAN puts the filled 5f levels of plutonium too high and the empty ones too low, so the real gap may be much wider than r²SCAN's, as it was by 1.5 to 2 eV in our tests of three dioxides.", "With spin–orbit coupling a gap in r²SCAN+rVV10 is usually too narrow, so it needn't be nearer the real one than the gap without.", "r²SCAN+rVV10 can choose the wrong magnetic order, or give one to a crystal that really has none."], "caution": "Some of these results are doubtful; see the notes after them.", "structure": {"cell": {"a": 8.097, "c": 22.277}, "sites": [["Rb", "3a", 0, 0, 0], ["Na", "3a", 0, 0, 0.1924], ["Na", "3a", 0, 0, 0.7086], ["Pu", "3a", 0, 0, 0.5212], ["I", "9b", 0.0077, 0.3382, 0.1138], ["I", "9b", 0.076, 0.7335, 0.2765]], "relaxed_in": "r²SCAN+rVV10", "starting_structure": "a calculated one from the Alexandria database"}, "values": {"electron_mass_mₑ": "over 50", "electron_masses_by_direction_mₑ": {"in the ab plane": "over 50", "along c": "over 50"}, "electron_density_of_states_mass_mₑ": 16, "effective_density_of_conduction_states_at_300_K_per_cm3": 1.6e+21, "conduction_bottom_at": "zone-boundary point k = (0, 0.5, 1)", "distance_to_the_next_conduction_band_of_its_spin_eV": 0.01, "distance_to_the_conduction_bottom_of_the_other_spin_eV": 1.72, "hole_mass_mₑ": "over 50", "hole_masses_by_direction_mₑ": {"in the ab plane": "over 50", "along c": "over 50"}, "hole_density_of_states_mass_mₑ": 19, "effective_density_of_valence_states_at_300_K_per_cm3": 2.1e+21, "valence_top_at": "zone-boundary point k = (0.5, 0, 0.5)", "distance_to_the_next_valence_band_of_its_spin_eV": 0.15, "distance_to_the_valence_top_of_the_other_spin_eV": 0.91}, "ground_state": {"method": "r²SCAN+rVV10", "program": "dft", "energy_above_hull_meV_per_atom": 44, "magnetic_order": "ferromagnetic", "kind_of_order_is_decided_in_this_method": false}, "notes_on_the_results": {"notes": ["Electrons, whose edge lies at the zone-boundary point k = (0, 0.5, 1): 66 mₑ in the ab plane and 87 along c, with a harmonic mean of 72. Their density-of-states mass, that of one band with both spins which would hold as many carriers as all their valleys do, is 15.6 mₑ. At the edge's own wavevector, the next band of its spin lies 0.04 eV higher. Among the states within 0.1 eV of the edge, that vertical distance falls to about 0.01 eV. The other spin's edge lies about 1.72 eV higher.", "The valence band comes within 0.02 eV of its top at the zone-boundary point k = (0, 0.5, 1) too.", "Holes, whose edge lies at the zone-boundary point k = (0.5, 0, 0.5): 2900 mₑ in the ab plane and 13000 along c, with a harmonic mean of 3900. Their band comes within 0.02 eV of that edge at the zone-boundary point k = (0, 0.5, 1), where the gap counts as direct. Their density-of-states mass, that of one band with both spins which would hold as many carriers as all their valleys do, is 19.0 mₑ. At the edge's own wavevector, the next band of its spin lies 0.18 eV lower. Among the states within 0.1 eV of the edge, that vertical distance falls to about 0.15 eV. The other spin's edge lies about 0.91 eV lower.", "HSE06 puts the valence top at Γ, so the holes' masses may differ from these.", "The gap of these bands, 1.05 eV, is well under HSE06's, 2.88, so their edges may be other states than the real ones, or have other shapes.", "The remaining notes are on the crystal's structure and ground state.", "The ground state's moments on plutonium are the spins alone, without the orbital moments that spin–orbit coupling brings. The real moments on plutonium, and their order, may be quite different, or they may vanish.", "The magnetic order is undecided, since the lowest states are too close to rank with confidence.", "A distortion to a lower symmetry shifts atoms by up to 0.03 Å, which is averaged out in the structure that is given."], "on_the_method": {"known_error": "We have no test on magnets or on bands as narrow as its electrons' and holes', whose masses depend strongly on the functional, and whose real carriers often hop as small polarons."}}, "run_times": {"this_property": ["r²SCAN+rVV10 single point with band energies, 4 runs (10 atoms, 120 k-points, spin-polarised): from 9.9 min (bands at 63 k-points) to 20 min (bands at 320 k-points) on 16 vCPUs (Intel Xeon), summing to 66 min.", "BoltzTraP2, band interpolation and Boltzmann transport (10 atoms, 6 bands, 70 irreducible k-points): 4 s on 4 vCPUs (AMD EPYC).", "Together these used 18 vCPU-hours."]}}